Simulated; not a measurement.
{"formula": "Sr3CaGe2", "space_group": "Ibam", "property": "effective masses", "method": {"name": "r²SCAN without spin–orbit coupling or phonons, as the bare bands' conductivity masses, averaged over each edge's carriers at 300 K", "program": "The DFT code and BoltzTraP2 26.3.1", "known_error": "In our tests against HSE06 with spin–orbit coupling, r²SCAN's mean masses were 8% off for the electrons of 12 semiconductors and 13% off for the holes of nine, which were mostly too light."}, "notes": ["A carrier's mass is the harmonic mean over directions.", "The distance to the next band is the least at one k-point, among the states within 0.1 eV of the edge.", "Coordinates of k are in the reciprocal axes of the conventional cell."], "structure": {"cell": {"a": 7.453, "b": 15.444, "c": 7.129}, "sites": [["Sr", "4a", 0, 0, 0.25], ["Sr", "8j", 0.1928, 0.3107, 0], ["Ca", "4b", 0.5, 0, 0.25], ["Ge", "8j", 0.2313, 0.6135, 0]], "relaxed_in": "r²SCAN", "starting_structure": "a calculated one from the Alexandria database"}, "values": {"electron_mass_mₑ": 0.5, "electron_masses_by_direction_mₑ": {"along b": 0.31, "along c": 0.61, "along a": 0.91}, "electron_density_of_states_mass_mₑ": 0.81, "effective_density_of_conduction_states_at_300_K_per_cm3": 1.8e+19, "conduction_bottom_at": "zone-boundary point k = (0, 1, 0)", "distance_to_the_next_conduction_band_eV": 0.0, "hole_mass_mₑ": 0.7, "hole_masses_by_direction_mₑ": {"along c": 0.44, "along a": 0.61, "along b": 2.5}, "hole_density_of_states_mass_mₑ": 0.76, "effective_density_of_valence_states_at_300_K_per_cm3": 1.7e+19, "valence_top_at": "Γ", "distance_to_the_next_valence_band_eV": 0.09}, "ground_state": {"method": "r²SCAN", "program": "dft", "energy_above_hull_meV_per_atom": 68, "magnetic_order": "none"}, "notes_on_the_results": {"notes": ["The remaining notes are on the crystal's structure and ground state.", "At its size, the gap in r²SCAN is typically 20 to 40% too narrow, by our tests, and can be under half the real one."]}, "run_times": {"this_property": ["r²SCAN single point with band energies, 2 runs (12 atoms, 72 k-points): 11 s (bands at 1 k-point) and 18 s (bands at 30 k-points) on 4 vCPUs (AMD EPYC).", "r²SCAN single point with band energies, 5 runs (12 atoms, 72 k-points): from 14 s (bands at 159 k-points) to 23 s (bands at 320 k-points) on 16 vCPUs (AMD EPYC), summing to 88 s.", "BoltzTraP2, band interpolation and Boltzmann transport (12 atoms, 8 bands, 672 irreducible k-points): 16 s on 4 vCPUs (AMD EPYC).", "Together these used 26 vCPU-minutes."]}}